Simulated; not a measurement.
{"formula": "Sc4HfCu5", "space_group": "P4/mmm", "property": "optical response and colour of a metal", "method": {"name": "r²SCAN", "program": "dft", "known_error": "In our tests on 21 metals, its reflectance near 633 nm missed the measured one by 4 percentage points in the median, but by 19 to 28 in copper, TiN and AuAl₂, and in an earlier test by 38 in VN."}, "notes": ["The spectrum is that of independent particles, without local fields or spin–orbit coupling. The free electrons' damping isn't calculated, but taken as 0.1 eV. The transitions between bands are smeared by 0.1 eV, and their lifetimes, which would smooth peaks and dips, are left out.", "A reflectance is a flat surface's at normal incidence, and the colour is that of its mirror reflection in daylight. They and ε are means over polarisations. The film is free-standing and has that mean ε, and the sunlight is AM1.5G. The sphere is far smaller than the wavelength, and a value for a range is a mean over photon energy. The dip is the lowest clear local minimum from 390 to 750 nm, and its place is only rough.", "r²SCAN puts the filled d bands of Cu too high, so any transitions from them begin too low, in a true metal by some tenths of an eV. These are the figures of the magnetic order that is given, and can change much with that order. The plasma energy and colour can be far off if the moments are false.", "The lowest plasmon is taken as the first energy at which ε₁ rises through zero with an ε₂ under 2, or under 5 if that zero is sharp. The strongest peak of energy loss can lie far higher. Over 8 eV ε₁ often grazes zero, so the plasmon can be many eV wide, and another zero could have counted. Its energy hasn't been tested against measurement."], "caution": "The crystal's structure or ground state is in some doubt; see the notes after the results.", "values": {"unscreened_plasma_energy_of_free_electrons_eV": 4.7, "least_unscreened_plasma_energy_over_polarisations_eV": 4.2, "polarisation_of_plasmon_and_onset": "across c", "lowest_plasmon_eV": 13.32, "interband_onset_eV": null, "reflectance_percent": {"450 nm": 30, "550 nm": 40, "633 nm": 47, "650 nm": 48}, "permittivity_at_633_nm": {"ε1": -2.5, "ε2": 8.5}, "dip_in_reflectance": {"wavelength_nm": 460, "reflectance_percent": 30}, "interband_ε2": {"0.5 eV": 87, "0.75 eV": 43, "1 eV": 17, "1.25 eV": 10, "1.5 eV": 8.5, "2 eV": 8.2, "3 eV": 8.2, "5 eV": 7.4}, "plasmonic_quality_−ε1/ε2_at_633_nm": 0.29, "colour_CIELAB": {"L*": 69, "a*": 3, "b*": 12, "C*": 13}, "sunlight_absorbed_by_an_opaque_piece_percent": 42, "daylight_through_a_10_nm_film_percent": 48, "width_of_hyperbolic_range_eV": 0.0, "absorption_of_a_small_sphere_in_water_um2_per_um3": {"400 to 700 nm": 25, "700 to 1350 nm": 8.8}, "mean_interband_ε2_from_800_to_2500_nm": 28}, "structure": {"cell": {"a": 3.229, "c": 16.233}, "sites": [["Sc", "2g", 0, 0, 0.2007], ["Sc", "2g", 0, 0, 0.4001], ["Hf", "1a", 0, 0, 0], ["Cu", "1d", 0.5, 0.5, 0.5], ["Cu", "2h", 0.5, 0.5, 0.0966], ["Cu", "2h", 0.5, 0.5, 0.3008]], "relaxed_in": "r²SCAN", "starting_structure": "a calculated one from the Alexandria database"}, "ground_state": {"method": "r²SCAN", "program": "dft", "energy_above_hull_meV_per_atom": 18, "magnetic_order": "ferromagnetic", "kind_of_order_is_decided_in_this_method": false}, "notes_on_the_results": {"notes": ["The free electrons' plasma energy is 4.70 eV (4.9 across c and 4.2 along c). The plasmon is given for light polarised across c, where the crystal conducts best. That polarisation's ε₁ first rises through zero at 2.40 eV, but with an ε₂ of 7.1 that is too damped to count as a plasmon. The lowest zero that is sharp, or has little loss, is the plasmon at 13.32 eV.", "Up to 8 eV, the mean ε₂ of the transitions between bands has local peaks of 11 at 3.8 eV and 11 at 5.5 eV. For light polarised across c, the ε₂ of the transitions between bands is already over 1 at 0.3 eV, the lowest energy that is looked at, so no onset is given. A clear window, in which it stays under 1 just above the plasmon, is looked for only where the plasmon lies under 5 eV.", "Between 0.5 and 5 eV, a small sphere of it in water absorbs with its most prominent peak at 4.76 eV, where its cross-section for each volume is 51 μm² per μm³ and ε is 0.56 + 7.4i for the polarisation that absorbs most. The sphere's plasmon needs ε₁ near −3.5 and a small ε₂.", "The remaining notes are on the crystal's structure and ground state.", "The magnetic order is undecided, since the lowest states are too close to rank with confidence. DFT often gives a metal weak moments that the real one lacks, so this one's may not be real."]}, "run_times": {"this_property": ["r²SCAN single point with independent-particle optics (10 atoms, 484 k-points, 242-point k-mesh for the optics, 163 bands, k·p interpolation between the k-points, spin-polarised): 3.5 min on 4 vCPUs (AMD EPYC)."]}}